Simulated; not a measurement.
{"formula": "Ca4LuO(BO3)3", "space_group": "Cm", "property": "band gap under pressure", "method": {"name": "r²SCAN, from cells of slightly less and more volume with the shape and atoms relaxed, at 0 K", "program": "dft", "known_error": "In our tests of r²SCAN on nine mostly stiff crystals without moments, the gap's dE/d ln V was on average 1.0 eV from the measured one and its dE/dP 7 meV per GPa, though a soft crystal's error per GPa can be many times that."}, "notes": ["The remaining notes are on the crystal's structure and ground state.", "The gap in r²SCAN is typically 20 to 30% too narrow, by our tests."], "values": {"gap_slope_with_pressure_meV_per_GPa": 52.0, "gap_slope_with_log_volume_eV": -5.83, "least_direct_gap_slope_with_log_volume_eV": -5.83, "hydrostatic_bulk_modulus_GPa": 112}, "structure": {"cell": {"a": 8.043, "b": 15.949, "c": 3.487, "beta": 101.05}, "sites": [["Ca", "4b", 0, 0.1116, 0], ["Ca", "4b", 0.1177, 0.3172, 0.3208], ["Lu", "2a", 0.3632, 0, 0.6772], ["B", "2a", 0.7293, 0, 0.3715], ["B", "4b", 0.306, 0.1935, 0.752], ["O", "2a", 0.1943, 0, 0.1], ["O", "2a", 0.5545, 0, 0.2754], ["O", "4b", 0.146, 0.1745, 0.5559], ["O", "4b", 0.3158, 0.4253, 0.4194], ["O", "4b", 0.3318, 0.2677, 0.9531], ["O", "4b", 0.4395, 0.1386, 0.7441]], "relaxed_in": "r²SCAN", "starting_structure": "a calculated one from the Open Quantum Materials Database"}, "ground_state": {"method": "r²SCAN", "program": "dft", "energy_above_hull_meV_per_atom": 7, "band_gap_eV": 5.12, "magnetic_order": "none"}, "notes_on_the_results": {"notes": ["With 2% less and more volume (steps of 0.02 in ln V), and the shape and atoms relaxed, the pressure changes by +2.34 and −2.14 GPa, which is a bulk modulus of 112 GPa. Each 1% of volume changes a by 0.30%, b by 0.32% and c by 0.40%, and the angles too.", "The r²SCAN gap changes by +116 meV when squeezed and by −117 meV when stretched, so dE/d ln V is −5.83 eV and dE/dP is 52.0 meV per GPa.", "The gap stays direct, so the least direct gap has nearly the same slope."]}, "run_times": {"this_property": ["r²SCAN relaxation in a fixed cell, 7 runs (18 atoms, 192 k-points): from 24 s (3 steps) to 54 s (6 steps) on 16 vCPUs (AMD EPYC), summing to 4.2 min.", "r²SCAN single point with band energies, 3 runs (18 atoms, 48 k-points): from 12 s (bands at 51 k-points) to 16 s (bands at 64 k-points) on 16 vCPUs (AMD EPYC), summing to 42 s.", "Together these used 78 vCPU-minutes."]}}